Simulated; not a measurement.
{"formula": "BiPO4", "space_group": "P2_1/c", "property": "point defect", "of": {"defect": "S on O's site", "site": ["O", "4e", 0.1814, 0.5067, 0.2393]}, "method": {"name": "HSE06 supercell at one k-point, with the atoms held where r²SCAN left them after a search in PBEsol, and corrected for its size", "program": "VASP 6.6.1, with our DFT code for the band gap and the permittivities, and pydefect 0.10.1 for the correction"}, "notes": ["No charge more positive than +4 was calculated, though it may reach one, so a level may be missing. An electron that might trap itself beside it wasn't sought. Only the nearest neighbours are listed, so longer bonds may be left out.", "The remaining notes are on the crystal's structure and ground state.", "With spin–orbit coupling a gap in r²SCAN is usually too narrow, so it needn't be nearer the real one than the gap without."], "caution": "Some of these results are doubtful; see the notes after them.", "values": {"host_band_gap_eV": 5.33, "stable_charges": [4, 2, 0, -4], "further_charges_may_be_stable": true, "transition_levels": [{"charges": "+4/+2", "above_valence_band_eV": 1.47, "below_conduction_band_eV": 3.85}, {"charges": "+2/0", "above_valence_band_eV": 1.67, "below_conduction_band_eV": 3.66}, {"charges": "0/-4", "above_valence_band_eV": 4.94, "below_conduction_band_eV": 0.39}]}, "structure": {"cell": {"a": 6.486, "b": 6.966, "c": 8.172, "beta": 126.43}, "sites": [["Bi", "4e", 0.1979, 0.1429, 0.2858], ["P", "4e", 0.315, 0.6623, 0.2018], ["O", "4e", 0.1418, 0.6577, 0.6233], ["O", "4e", 0.1814, 0.5067, 0.2393], ["O", "4e", 0.3542, 0.6014, 0.0376], ["O", "4e", 0.4072, 0.2042, 0.1155]], "relaxed_in": "r²SCAN", "starting_structure": "a calculated one from the Materials Project"}, "ground_state": {"method": "r²SCAN", "program": "our DFT code", "energy_above_hull_meV_per_atom": 0, "magnetic_order": "none"}, "notes_on_the_results": {"notes": ["Charges from +4 to −4 were calculated, in a supercell of 72 atoms whose images lie 9.5 Å apart. There, at one mean-value k-point, away from Γ, VASP relaxed 33 defect structures with PBEsol, and then, with r²SCAN, the best at each charge that the defect held. A relaxation stops, often at its first step in the second functional, once it is predicted to gain under 4 meV more in the first or 8 meV in the second, and that gain is counted. One that runs out of steps may have up to 50 meV left. The size correction (after Kumagai and Oba) uses a static permittivity of 21 to 72 by axis. Of three sites it is on the one that is lowest at a charge of 0, by 0.03 and 0.20 eV in PBEsol. Its other charges were started only there, and on another site its levels may differ. Of the four sites that O has, only three were calculated.", "VASP then ran HSE06 on nine of the defect's structures and on the perfect cell, with the atoms held. Those are the states that were stable in r²SCAN or might become so, and the hybrid hasn't tested any other charge. The valence-band top is the perfect cell's highest level, moved by r²SCAN's step from its k-point to the true top, and the gap of 5.3 eV is HSE06's by our DFT code. These values leave out spin–orbit coupling, which narrows the ground state's gap by 0.70 eV.", "As the Fermi level rises through the gap, the defect's charge goes from +4 to +2, then 0, then −4. (+4/+2) lies 1.47 eV above the valence-band top and 3.85 eV below the conduction-band bottom. It takes more than one electron at once (negative U), and there the charge +3 lies 0.84 eV higher. (+2/0) lies 1.67 eV above the valence-band top and 3.66 eV below the conduction-band bottom. It takes more than one electron at once (negative U), and there the charge +1 lies 0.36 eV higher. (0/−4) lies 4.94 eV above the valence-band top and 0.39 eV below the conduction-band bottom. It takes more than one electron at once (negative U), and there the charge −1 lies 0.25 eV higher, −2 lies 0.18 eV higher and −3 lies 0.47 eV higher.", "Counting from the valence-band top, the study from r²SCAN's energies, in the same gap, has (+4/+2) at 1.33 eV; (+2/0) at 1.56 eV; (0/−4) at 4.98 eV.", "At a charge of 0, it has 1 P at 1.97 Å and 2 Bi at 2.70 to 2.75 Å, where O had 1 P at 1.53 Å and 2 Bi at 2.53 to 2.56 Å, and lies 0.5 Å off the site. At a charge of +2, it has 1 O at 1.68 Å, where O had 1 P at 1.53 Å (of which 1 P is now 2.12 Å away), and lies 1.0 Å off the site. At a charge of −4, it has 1 P at 2.06 Å and 2 Bi at 2.54 Å, where O had 1 P at 1.53 Å and 2 Bi at 2.53 to 2.56 Å, and lies 0.5 Å off the site, and 2 O atoms have moved 0.8 to 0.9 Å off their sites. At a charge of +4, it has 2 O at 1.59 to 1.63 Å, where O had 1 P at 1.53 Å (of which 1 P is now 2.49 Å away), and lies 1.4 Å off the site, and one O atom has moved 0.7 Å towards the defect's site.", "At a charge of +4, HSE06 leaves a force of 0.8 eV/Å, net of any in the perfect cell, on an atom, so that state might gain up to some tenths of an eV by relaxing.", "In the study in r²SCAN, the last electron at a charge of −4 is bound hardly more deeply, if at all, than one that traps itself in the perfect crystal, which gains 0.56 eV with its self-interaction avoided. So it may belong or pass to the host, and that charge may not be stable. In such a compound of Bi, HSE06's gap may be too wide as well as too narrow, and the levels' depths err with it.", "The remaining notes are on the crystal's structure and ground state.", "Without spin–orbit coupling, a wide gap in r²SCAN of an oxide of Bi is typically within about 10% of the measured edge of absorption."], "on_the_method": {"known_error": "This sort of defect wasn't checked systematically, but donors' levels deeper than 0.1 eV were 0.3 eV from measured ones on average, and anion vacancies' 0.5 eV."}}, "run_times": {"this_property": ["Our DFT code, r²SCAN single point (24 atoms, 36 k-points): 11 s on 4 vCPUs (AMD EPYC).", "Our DFT code, HSE06 single point with band energies (24 atoms, 3×3×3 k-mesh, bands at 4 k-points): 81 s on 16 vCPUs (Intel Xeon).", "Our DFT code, r²SCAN single point with band energies (24 atoms, 72 k-points, bands at 4 k-points): 9 s on 16 vCPUs (Intel Xeon).", "Our DFT code, r²SCAN DFPT Γ-point phonons, permittivity and Born charges with their ground state (24 atoms, 36 k-points, further k-points of its own for the field's response): 58 s on 16 vCPUs (AMD EPYC).", "pydefect, finite-size charge corrections, 42 runs: 2 to 4 s each on 4 vCPUs, summing to 1.9 min.", "Its runs, timed or not, include those on the perfect crystal, and the semilocal search for the defect's structures."]}}